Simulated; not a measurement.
{"formula": "Na3ReF8", "space_group": "I4/mmm", "property": "magnetic ordering temperature, exchange couplings and magnons", "method": {"name": "r²SCAN fit to collinear orders' energies, with a classical Monte Carlo", "program": "The DFT code and UppASD 6.0.2", "known_error": "On insulators in our tests, it came within a quarter of the measured ordering temperature for 8 of 17, and was mostly too high."}, "notes": ["The couplings are from the energies of collinear orders, with the relaxed crystal held. 6 runs were made, in cells of up to 24 atoms. The k-meshes have 36 to 50 points.", "They are fitted to E = −Σ J e·e over pairs of unit vectors, so a positive J favours parallel spins. There are 3 couplings, out to 7.4 Å, which take in those of longer bonds. They have as many terms as there are energies, so nothing tests the fit.", "The Curie–Weiss temperature is much rougher than an ordering temperature, and can have the wrong sign where couplings compete.", "A coupling's neighbours are the number of such pairs that an atom of its first site has, on average.", "With the same couplings, quantum spins S would have mean-field and Curie–Weiss temperatures (S + 1)/S times as large as these classical ones.", "The values leave out spin–orbit coupling.", "The remaining notes are on the crystal's structure and ground state.", "With spin–orbit coupling a gap in r²SCAN is usually too narrow, so it needn't be nearer the real one than the gap without.", "The magnetic orders were compared without spin–orbit coupling, which is strong on Re, and can change which is lowest.", "r²SCAN can choose the wrong magnetic order, or give one to a crystal that really has none."], "caution": "Some of these results are doubtful; see the notes after them.", "values": {"neel_temperature_K": 2.7, "mean_field_temperature_K": 6.2, "curie_weiss_temperature_K": -6.6, "model_keeps_the_order": true, "magnon_bandwidth_meV": 1.6, "fastest_magnon_speed_km_per_s": 0.92, "mean_spins_with_what_they_induce_μB": {"Re": 2.0}, "chief_couplings": [{"pair": "Re–Re", "distance_Å": 5.24, "neighbours": 4, "spins": "opposed", "J_meV": -0.41}, {"pair": "Re–Re", "distance_Å": 6.37, "neighbours": 8, "spins": "half opposed", "J_meV": -0.01}, {"pair": "Re–Re", "distance_Å": 7.41, "neighbours": 4, "spins": "parallel", "J_meV": 0.0}]}, "structure": {"cell": {"a": 5.242, "c": 10.365}, "sites": [["Na", "2a", 0, 0, 0], ["Na", "4d", 0, 0.5, 0.25], ["Re", "2b", 0, 0, 0.5], ["F", "16m", 0.2216, 0.2216, 0.3878]], "relaxed_in": "r²SCAN", "starting_structure": "a calculated one, made by putting other elements into a structure from the Materials Project or the Crystallography Open Database and relaxing it with the learned potential PET-OMat"}, "ground_state": {"method": "r²SCAN", "program": "dft", "energy_above_hull_meV_per_atom": 6, "magnetic_order": "antiferromagnetic"}, "notes_on_the_results": {"notes": ["All of one atom's couplings add up to: Re +1.61 meV. In such a sum each counts as positive where it favours this order. In the model, parallel spins lie 1.7 meV per spin above this order, with the structure held.", "In the model this order is stable against every small turn, so no spiral, canting or other order lies lower.", "In one direction its order has next to no stiffness, since its layers or chains are hardly coupled or since couplings cancel, and a lone layer or chain of such spins never quite orders. So the Monte Carlo's figure is only an estimate: the temperature at which the order spreads across the finite sample that was simulated, or across one of its layers. Whether and where the real crystal orders would depend on its anisotropy and on quantum fluctuations, which are left out.", "The magnons are from linear spin-wave theory without anisotropy. The long waves' speed in the slowest direction couldn't be settled.", "The remaining notes are on the crystal's structure and ground state.", "Without a U, the gap in r²SCAN of a compound with moments on an open d shell can be several times too narrow."]}, "run_times": {"this_property": ["r²SCAN single point, 4 runs (24 atoms, 36 k-points, spin-polarised): 14 to 24 s each on 4 vCPUs (Intel Xeon), summing to 72 s.", "r²SCAN single point, 2 runs (24 atoms, 50 k-points, spin-polarised): 10 to 14 s each on 16 vCPUs (Intel Xeon).", "UppASD, classical Heisenberg Monte Carlo temperature scan with the model's ground state and spin waves (2 spins and 16 couplings per cell, supercells of some thousands of spins): 23 s on 16 vCPUs (Intel Xeon).", "Together these used 17 vCPU-minutes."]}}